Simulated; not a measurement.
{"series": "A molecule breaks one of a surface atom's bonds (the proton's relay: none; the surface: Si₀.₅Ge₀.₅(100)-(2×1), with one H on each dimer atom; the site: 2; the bond: to H; the atom's end groups: H; the atom's bonds to the solid: 3)", "what_changes": "the etchant", "about": "These values are gathered from the members' own records, and the series may have further members that aren't given here. A pair of members is compared in the methods that have both. The methods disagree on it if two put it in opposite orders, each by more than any stated margin, and it's otherwise too close to tell if one is within that margin. Signs are counted likewise. A percentage is null where the mean size is within the margin. Agreement between methods doesn't show that they're right.", "quantities": [{"quantity": "the barrier from the lowest earlier minimum on the surface to the saddle, in eV", "methods_and_checks": ["Plane-wave PAW DFT on slabs in the DFT code, with no zero-point terms. A learned potential proposed the structures, r²SCAN+rVV10 converged them, and any other method is a single point on those. Where 17 saddles from the same search were set against experiments, mostly for small molecules on silicon and metals, r²SCAN+rVV10's energy from the gas was off by 0.38 eV on average (70% of their mean size), and too low in 16. Against seven measured activation energies of eliminations from silanes, halodisilanes and germanes in the gas, r²SCAN+rVV10 with zero-point terms was off by 0.18 eV on average (8%), and missed our mark on the changes between like reactions (0.28 eV off, or about 100% of their mean size). On those molecules ωB97M-V (7%) and CCSD(T) (5%) met our marks. The highest step of one atom's removal didn't predict the measured activation energies of eight whole etches of Si and SiO₂, and missed our mark. Three of those, all by halogens or their atoms, had a stage for which no path to a stable product was found, and the other five were off by 0.8 eV on average (about 80%). RPBE has no dispersion term, so can put a state that dispersion binds, as it does a large adsorbed molecule, far too high. The methods' agreement is therefore also counted without it. A value “on a cluster” is a hybrid's on the slab, corrected to the named method on a cluster that is cut from it, and so isn't independent of that hybrid's."], "members": [{"member": "HCl", "note": "Its own record lists a doubt.", "r²SCAN+rVV10": 1.2, "CCSD(T) on a cluster": 1.47, "HSE06-D3(BJ)": 1.25, "rev-vdW-DF2": 1.13, "RPBE": 1.36, "ωB97M-V": 1.37}, {"member": "HF", "note": "Its own record lists a doubt.", "r²SCAN+rVV10": 1.31, "CCSD(T) on a cluster": 1.62, "HSE06-D3(BJ)": 1.43, "rev-vdW-DF2": 1.21, "RPBE": 1.3, "ωB97M-V": 1.49}, {"member": "H₂O", "note": "Its own record lists a doubt.", "r²SCAN+rVV10": 1.57, "CCSD(T) on a cluster": 1.88, "HSE06-D3(BJ)": 1.64, "rev-vdW-DF2": 1.49, "RPBE": 1.55, "ωB97M-V": 1.79}], "agreement": {"margin": 0.03, "all methods but CCSD(T) on a cluster and RPBE": {"on_each_member's_sign": {"agree": 3, "disagree": 0}, "on_each_pair's_order": {"agree": 3, "disagree": 0}}, "all methods": {"on_each_member's_sign": {"agree": 3, "disagree": 0}, "on_each_pair's_order": {"agree": 2, "disagree": 1}}, "HSE06-D3(BJ) against r²SCAN+rVV10": {"on_each_member's_sign": {"agree": 3, "disagree": 0}, "on_each_pair's_order": {"agree": 3, "disagree": 0}, "mean_difference": 0.08, "mean_absolute_difference_as_percent_of_the_mean_size": 5.9, "mean_absolute_difference_in_changes_between_members_as_percent_of_their_mean_size": 18.9}, "rev-vdW-DF2 against r²SCAN+rVV10": {"on_each_member's_sign": {"agree": 3, "disagree": 0}, "on_each_pair's_order": {"agree": 3, "disagree": 0}, "mean_difference": -0.0833, "mean_absolute_difference_as_percent_of_the_mean_size": 6.1, "mean_absolute_difference_in_changes_between_members_as_percent_of_their_mean_size": 8.1}, "ωB97M-V against r²SCAN+rVV10": {"on_each_member's_sign": {"agree": 3, "disagree": 0}, "on_each_pair's_order": {"agree": 3, "disagree": 0}, "mean_difference": 0.19, "mean_absolute_difference_as_percent_of_the_mean_size": 14.0, "mean_absolute_difference_in_changes_between_members_as_percent_of_their_mean_size": 13.5}, "CCSD(T) on a cluster against r²SCAN+rVV10": {"on_each_member's_sign": {"agree": 3, "disagree": 0}, "on_each_pair's_order": {"agree": 3, "disagree": 0}, "mean_difference": 0.297, "mean_absolute_difference_as_percent_of_the_mean_size": 21.8, "mean_absolute_difference_in_changes_between_members_as_percent_of_their_mean_size": 10.8}, "RPBE against r²SCAN+rVV10": {"on_each_member's_sign": {"agree": 3, "disagree": 0}, "on_each_pair's_order": {"agree": 2, "disagree": 1}, "mean_difference": 0.0433, "mean_absolute_difference_as_percent_of_the_mean_size": 4.7, "mean_absolute_difference_in_changes_between_members_as_percent_of_their_mean_size": 48.6}}}, {"quantity": "the largest rise on the whole way from the reactants to the products, any desorption included, in eV", "methods_and_checks": ["Plane-wave PAW DFT on slabs in the DFT code, with no zero-point terms. A learned potential proposed the structures, r²SCAN+rVV10 converged them, and any other method is a single point on those. Where 17 saddles from the same search were set against experiments, mostly for small molecules on silicon and metals, r²SCAN+rVV10's energy from the gas was off by 0.38 eV on average (70% of their mean size), and too low in 16. Against seven measured activation energies of eliminations from silanes, halodisilanes and germanes in the gas, r²SCAN+rVV10 with zero-point terms was off by 0.18 eV on average (8%), and missed our mark on the changes between like reactions (0.28 eV off, or about 100% of their mean size). On those molecules ωB97M-V (7%) and CCSD(T) (5%) met our marks. The highest step of one atom's removal didn't predict the measured activation energies of eight whole etches of Si and SiO₂, and missed our mark. Three of those, all by halogens or their atoms, had a stage for which no path to a stable product was found, and the other five were off by 0.8 eV on average (about 80%). RPBE has no dispersion term, so can put a state that dispersion binds, as it does a large adsorbed molecule, far too high. The methods' agreement is therefore also counted without it. A value “on a cluster” is a hybrid's on the slab, corrected to the named method on a cluster that is cut from it, and so isn't independent of that hybrid's."], "members": [{"member": "HCl", "note": "Its own record lists a doubt.", "r²SCAN+rVV10": 1.2, "CCSD(T) on a cluster": 1.47, "HSE06-D3(BJ)": 1.25, "rev-vdW-DF2": 1.13, "RPBE": 1.51, "ωB97M-V": 1.37}, {"member": "HF", "note": "Its own record lists a doubt.", "r²SCAN+rVV10": 1.31, "CCSD(T) on a cluster": 1.62, "HSE06-D3(BJ)": 1.43, "rev-vdW-DF2": 1.21, "RPBE": 1.34, "ωB97M-V": 1.49}, {"member": "H₂O", "note": "Its own record lists a doubt.", "r²SCAN+rVV10": 1.57, "CCSD(T) on a cluster": 1.88, "HSE06-D3(BJ)": 1.64, "rev-vdW-DF2": 1.49, "RPBE": 1.67, "ωB97M-V": 1.79}], "agreement": {"margin": 0.03, "all methods but CCSD(T) on a cluster and RPBE": {"on_each_member's_sign": {"agree": 3, "disagree": 0}, "on_each_pair's_order": {"agree": 3, "disagree": 0}}, "all methods": {"on_each_member's_sign": {"agree": 3, "disagree": 0}, "on_each_pair's_order": {"agree": 2, "disagree": 1}}, "HSE06-D3(BJ) against r²SCAN+rVV10": {"on_each_member's_sign": {"agree": 3, "disagree": 0}, "on_each_pair's_order": {"agree": 3, "disagree": 0}, "mean_difference": 0.08, "mean_absolute_difference_as_percent_of_the_mean_size": 5.9, "mean_absolute_difference_in_changes_between_members_as_percent_of_their_mean_size": 18.9}, "rev-vdW-DF2 against r²SCAN+rVV10": {"on_each_member's_sign": {"agree": 3, "disagree": 0}, "on_each_pair's_order": {"agree": 3, "disagree": 0}, "mean_difference": -0.0833, "mean_absolute_difference_as_percent_of_the_mean_size": 6.1, "mean_absolute_difference_in_changes_between_members_as_percent_of_their_mean_size": 8.1}, "ωB97M-V against r²SCAN+rVV10": {"on_each_member's_sign": {"agree": 3, "disagree": 0}, "on_each_pair's_order": {"agree": 3, "disagree": 0}, "mean_difference": 0.19, "mean_absolute_difference_as_percent_of_the_mean_size": 14.0, "mean_absolute_difference_in_changes_between_members_as_percent_of_their_mean_size": 13.5}, "CCSD(T) on a cluster against r²SCAN+rVV10": {"on_each_member's_sign": {"agree": 3, "disagree": 0}, "on_each_pair's_order": {"agree": 3, "disagree": 0}, "mean_difference": 0.297, "mean_absolute_difference_as_percent_of_the_mean_size": 21.8, "mean_absolute_difference_in_changes_between_members_as_percent_of_their_mean_size": 10.8}, "RPBE against r²SCAN+rVV10": {"on_each_member's_sign": {"agree": 3, "disagree": 0}, "on_each_pair's_order": {"agree": 2, "disagree": 1}, "mean_difference": 0.147, "mean_absolute_difference_as_percent_of_the_mean_size": 10.8, "mean_absolute_difference_in_changes_between_members_as_percent_of_their_mean_size": 75.7}}}, {"quantity": "the saddle's energy from the gas, in eV", "methods_and_checks": ["Plane-wave PAW DFT on slabs in the DFT code, with no zero-point terms. A learned potential proposed the structures, r²SCAN+rVV10 converged them, and any other method is a single point on those. Where 17 saddles from the same search were set against experiments, mostly for small molecules on silicon and metals, r²SCAN+rVV10's energy from the gas was off by 0.38 eV on average (70% of their mean size), and too low in 16. Against seven measured activation energies of eliminations from silanes, halodisilanes and germanes in the gas, r²SCAN+rVV10 with zero-point terms was off by 0.18 eV on average (8%), and missed our mark on the changes between like reactions (0.28 eV off, or about 100% of their mean size). On those molecules ωB97M-V (7%) and CCSD(T) (5%) met our marks. The highest step of one atom's removal didn't predict the measured activation energies of eight whole etches of Si and SiO₂, and missed our mark. Three of those, all by halogens or their atoms, had a stage for which no path to a stable product was found, and the other five were off by 0.8 eV on average (about 80%). RPBE has no dispersion term, so can put a state that dispersion binds, as it does a large adsorbed molecule, far too high. The methods' agreement is therefore also counted without it. A value “on a cluster” is a hybrid's on the slab, corrected to the named method on a cluster that is cut from it, and so isn't independent of that hybrid's."], "members": [{"member": "HCl", "note": "Its own record lists a doubt.", "r²SCAN+rVV10": 1.03, "CCSD(T) on a cluster": 1.29, "HSE06-D3(BJ)": 1.03, "rev-vdW-DF2": 0.98, "RPBE": 1.51, "ωB97M-V": 1.18}, {"member": "HF", "note": "Its own record lists a doubt.", "r²SCAN+rVV10": 1.07, "CCSD(T) on a cluster": 1.43, "HSE06-D3(BJ)": 1.24, "rev-vdW-DF2": 1.02, "RPBE": 1.34, "ωB97M-V": 1.28}, {"member": "H₂O", "note": "Its own record lists a doubt.", "r²SCAN+rVV10": 1.32, "CCSD(T) on a cluster": 1.63, "HSE06-D3(BJ)": 1.41, "rev-vdW-DF2": 1.28, "RPBE": 1.67, "ωB97M-V": 1.52}], "agreement": {"margin": 0.03, "all methods but CCSD(T) on a cluster and RPBE": {"on_each_member's_sign": {"agree": 3, "disagree": 0}, "on_each_pair's_order": {"agree": 3, "disagree": 0}}, "all methods": {"on_each_member's_sign": {"agree": 3, "disagree": 0}, "on_each_pair's_order": {"agree": 2, "disagree": 1}}, "HSE06-D3(BJ) against r²SCAN+rVV10": {"on_each_member's_sign": {"agree": 3, "disagree": 0}, "on_each_pair's_order": {"agree": 3, "disagree": 0}, "mean_difference": 0.0867, "mean_absolute_difference_as_percent_of_the_mean_size": 7.6, "mean_absolute_difference_in_changes_between_members_as_percent_of_their_mean_size": 58.6}, "rev-vdW-DF2 against r²SCAN+rVV10": {"on_each_member's_sign": {"agree": 3, "disagree": 0}, "on_each_pair's_order": {"agree": 3, "disagree": 0}, "mean_difference": -0.0467, "mean_absolute_difference_as_percent_of_the_mean_size": 4.1, "mean_absolute_difference_in_changes_between_members_as_percent_of_their_mean_size": 3.4}, "ωB97M-V against r²SCAN+rVV10": {"on_each_member's_sign": {"agree": 3, "disagree": 0}, "on_each_pair's_order": {"agree": 3, "disagree": 0}, "mean_difference": 0.187, "mean_absolute_difference_as_percent_of_the_mean_size": 16.4, "mean_absolute_difference_in_changes_between_members_as_percent_of_their_mean_size": 20.7}, "CCSD(T) on a cluster against r²SCAN+rVV10": {"on_each_member's_sign": {"agree": 3, "disagree": 0}, "on_each_pair's_order": {"agree": 3, "disagree": 0}, "mean_difference": 0.31, "mean_absolute_difference_as_percent_of_the_mean_size": 27.2, "mean_absolute_difference_in_changes_between_members_as_percent_of_their_mean_size": 34.5}, "RPBE against r²SCAN+rVV10": {"on_each_member's_sign": {"agree": 3, "disagree": 0}, "on_each_pair's_order": {"agree": 2, "disagree": 1}, "mean_difference": 0.367, "mean_absolute_difference_as_percent_of_the_mean_size": 32.2, "mean_absolute_difference_in_changes_between_members_as_percent_of_their_mean_size": 72.4}}}, {"quantity": "the adsorption energy, in eV", "methods_and_checks": ["Plane-wave PAW DFT on slabs in the DFT code, with no zero-point terms. A learned potential proposed the structures, r²SCAN+rVV10 converged them, and any other method is a single point on those. Where 17 saddles from the same search were set against experiments, mostly for small molecules on silicon and metals, r²SCAN+rVV10's energy from the gas was off by 0.38 eV on average (70% of their mean size), and too low in 16. Against seven measured activation energies of eliminations from silanes, halodisilanes and germanes in the gas, r²SCAN+rVV10 with zero-point terms was off by 0.18 eV on average (8%), and missed our mark on the changes between like reactions (0.28 eV off, or about 100% of their mean size). On those molecules ωB97M-V (7%) and CCSD(T) (5%) met our marks. The highest step of one atom's removal didn't predict the measured activation energies of eight whole etches of Si and SiO₂, and missed our mark. Three of those, all by halogens or their atoms, had a stage for which no path to a stable product was found, and the other five were off by 0.8 eV on average (about 80%). RPBE has no dispersion term, so can put a state that dispersion binds, as it does a large adsorbed molecule, far too high. The methods' agreement is therefore also counted without it. A value “on a cluster” is a hybrid's on the slab, corrected to the named method on a cluster that is cut from it, and so isn't independent of that hybrid's."], "members": [{"member": "HCl", "note": "Its own record lists a doubt.", "r²SCAN+rVV10": -0.17, "CCSD(T) on a cluster": -0.18, "HSE06-D3(BJ)": -0.22, "rev-vdW-DF2": -0.16, "RPBE": 0.16, "ωB97M-V": -0.18}, {"member": "HF", "note": "Its own record lists a doubt.", "r²SCAN+rVV10": -0.24, "CCSD(T) on a cluster": -0.19, "HSE06-D3(BJ)": -0.19, "rev-vdW-DF2": -0.19, "RPBE": 0.04, "ωB97M-V": -0.21}, {"member": "H₂O", "note": "Its own record lists a doubt.", "r²SCAN+rVV10": -0.25, "CCSD(T) on a cluster": -0.25, "HSE06-D3(BJ)": -0.23, "rev-vdW-DF2": -0.21, "RPBE": 0.12, "ωB97M-V": -0.26}], "agreement": {"margin": 0.03, "all methods but CCSD(T) on a cluster and RPBE": {"on_each_member's_sign": {"agree": 3, "disagree": 0}, "on_each_pair's_order": {"agree": 0, "disagree": 0, "too_close_to_tell": 3}}, "all methods": {"on_each_member's_sign": {"agree": 0, "disagree": 3}, "on_each_pair's_order": {"agree": 0, "disagree": 1, "too_close_to_tell": 2}}, "HSE06-D3(BJ) against r²SCAN+rVV10": {"on_each_member's_sign": {"agree": 3, "disagree": 0}, "on_each_pair's_order": {"agree": 0, "disagree": 0, "too_close_to_tell": 3}, "mean_difference": 0.00667, "mean_absolute_difference_as_percent_of_the_mean_size": 18.2, "mean_absolute_difference_in_changes_between_members_as_percent_of_their_mean_size": 125.0}, "rev-vdW-DF2 against r²SCAN+rVV10": {"on_each_member's_sign": {"agree": 3, "disagree": 0}, "on_each_pair's_order": {"agree": 1, "disagree": 0, "too_close_to_tell": 2}, "mean_difference": 0.0333, "mean_absolute_difference_as_percent_of_the_mean_size": 15.2, "mean_absolute_difference_in_changes_between_members_as_percent_of_their_mean_size": 50.0}, "ωB97M-V against r²SCAN+rVV10": {"on_each_member's_sign": {"agree": 3, "disagree": 0}, "on_each_pair's_order": {"agree": 1, "disagree": 0, "too_close_to_tell": 2}, "mean_difference": 0.00333, "mean_absolute_difference_as_percent_of_the_mean_size": 7.6, "mean_absolute_difference_in_changes_between_members_as_percent_of_their_mean_size": 50.0}, "CCSD(T) on a cluster against r²SCAN+rVV10": {"on_each_member's_sign": {"agree": 3, "disagree": 0}, "on_each_pair's_order": {"agree": 1, "disagree": 0, "too_close_to_tell": 2}, "mean_difference": 0.0133, "mean_absolute_difference_as_percent_of_the_mean_size": 9.1, "mean_absolute_difference_in_changes_between_members_as_percent_of_their_mean_size": 75.0}, "RPBE against r²SCAN+rVV10": {"on_each_member's_sign": {"agree": 0, "disagree": 3}, "on_each_pair's_order": {"agree": 2, "disagree": 0, "too_close_to_tell": 1}, "mean_difference": 0.327, "mean_absolute_difference_as_percent_of_the_mean_size": 148.5, "mean_absolute_difference_in_changes_between_members_as_percent_of_their_mean_size": 112.5}}}, {"quantity": "the reaction energy, in eV", "methods_and_checks": ["Plane-wave PAW DFT on slabs in the DFT code, with no zero-point terms. A learned potential proposed the structures, r²SCAN+rVV10 converged them, and any other method is a single point on those. Where 17 saddles from the same search were set against experiments, mostly for small molecules on silicon and metals, r²SCAN+rVV10's energy from the gas was off by 0.38 eV on average (70% of their mean size), and too low in 16. Against seven measured activation energies of eliminations from silanes, halodisilanes and germanes in the gas, r²SCAN+rVV10 with zero-point terms was off by 0.18 eV on average (8%), and missed our mark on the changes between like reactions (0.28 eV off, or about 100% of their mean size). On those molecules ωB97M-V (7%) and CCSD(T) (5%) met our marks. The highest step of one atom's removal didn't predict the measured activation energies of eight whole etches of Si and SiO₂, and missed our mark. Three of those, all by halogens or their atoms, had a stage for which no path to a stable product was found, and the other five were off by 0.8 eV on average (about 80%). RPBE has no dispersion term, so can put a state that dispersion binds, as it does a large adsorbed molecule, far too high. The methods' agreement is therefore also counted without it. A value “on a cluster” is a hybrid's on the slab, corrected to the named method on a cluster that is cut from it, and so isn't independent of that hybrid's."], "members": [{"member": "HCl", "note": "Its own record lists a doubt.", "r²SCAN+rVV10": -0.86, "CCSD(T) on a cluster": -0.78, "HSE06-D3(BJ)": -0.83, "rev-vdW-DF2": -0.86, "RPBE": -0.67, "ωB97M-V": -0.81}, {"member": "HF", "note": "Its own record lists a doubt.", "r²SCAN+rVV10": -1.04, "CCSD(T) on a cluster": -0.93, "HSE06-D3(BJ)": -0.86, "rev-vdW-DF2": -1.0, "RPBE": -0.87, "ωB97M-V": -0.96}, {"member": "H₂O", "note": "Its own record lists a doubt.", "r²SCAN+rVV10": -0.62, "CCSD(T) on a cluster": -0.54, "HSE06-D3(BJ)": -0.48, "rev-vdW-DF2": -0.6, "RPBE": -0.41, "ωB97M-V": -0.55}], "agreement": {"margin": 0.03, "all methods but CCSD(T) on a cluster and RPBE": {"on_each_member's_sign": {"agree": 3, "disagree": 0}, "on_each_pair's_order": {"agree": 2, "disagree": 0, "too_close_to_tell": 1}}, "all methods": {"on_each_member's_sign": {"agree": 3, "disagree": 0}, "on_each_pair's_order": {"agree": 2, "disagree": 0, "too_close_to_tell": 1}}, "HSE06-D3(BJ) against r²SCAN+rVV10": {"on_each_member's_sign": {"agree": 3, "disagree": 0}, "on_each_pair's_order": {"agree": 2, "disagree": 0, "too_close_to_tell": 1}, "mean_difference": 0.117, "mean_absolute_difference_as_percent_of_the_mean_size": 13.9, "mean_absolute_difference_in_changes_between_members_as_percent_of_their_mean_size": 35.7}, "rev-vdW-DF2 against r²SCAN+rVV10": {"on_each_member's_sign": {"agree": 3, "disagree": 0}, "on_each_pair's_order": {"agree": 3, "disagree": 0}, "mean_difference": 0.02, "mean_absolute_difference_as_percent_of_the_mean_size": 2.4, "mean_absolute_difference_in_changes_between_members_as_percent_of_their_mean_size": 9.5}, "ωB97M-V against r²SCAN+rVV10": {"on_each_member's_sign": {"agree": 3, "disagree": 0}, "on_each_pair's_order": {"agree": 3, "disagree": 0}, "mean_difference": 0.0667, "mean_absolute_difference_as_percent_of_the_mean_size": 7.9, "mean_absolute_difference_in_changes_between_members_as_percent_of_their_mean_size": 7.1}, "CCSD(T) on a cluster against r²SCAN+rVV10": {"on_each_member's_sign": {"agree": 3, "disagree": 0}, "on_each_pair's_order": {"agree": 3, "disagree": 0}, "mean_difference": 0.09, "mean_absolute_difference_as_percent_of_the_mean_size": 10.7, "mean_absolute_difference_in_changes_between_members_as_percent_of_their_mean_size": 7.1}, "RPBE against r²SCAN+rVV10": {"on_each_member's_sign": {"agree": 3, "disagree": 0}, "on_each_pair's_order": {"agree": 3, "disagree": 0}, "mean_difference": 0.19, "mean_absolute_difference_as_percent_of_the_mean_size": 22.6, "mean_absolute_difference_in_changes_between_members_as_percent_of_their_mean_size": 9.5}}}]}